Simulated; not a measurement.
{"formula": "C17H17N3O3", "space_group": "P-1", "property": "effective masses", "method": {"name": "r²SCAN+rVV10 without spin–orbit coupling or phonons, as the bare bands' conductivity masses, averaged over each edge's carriers at 300 K", "program": "The DFT code and BoltzTraP2 26.3.1"}, "notes": ["A carrier's mass is the harmonic mean over directions.", "The distance to the next band is the least at one k-point, among the states within 0.1 eV of the edge.", "A density-of-states mass gives the effective density of states at 300 K, and can lie under the conductivity mass where a band isn't parabolic.", "Coordinates of k are in the reciprocal axes of the conventional cell.", "The remaining notes are on the crystal's structure and ground state.", "In a crystal of molecules, the gap in r²SCAN+rVV10 was typically 35 to 45% narrower than by G₀W₀ in our tests."], "structure": {"cell": {"a": 7.619, "b": 8.573, "c": 10.792, "alpha": 87.69, "beta": 85.12, "gamma": 88.98}, "sites": [["C", "2i", 0.005, 0.204, 0.43], ["C", "2i", 0.0335, 0.7393, 0.4512], ["C", "2i", 0.0508, 0.2865, 0.1017], ["C", "2i", 0.0943, 0.3437, 0.9656], ["C", "2i", 0.1132, 0.8966, 0.6147], ["C", "2i", 0.1914, 0.7864, 0.3844], ["C", "2i", 0.196, 0.0994, -0.002], ["C", "2i", 0.2459, 0.3817, 0.5503], ["C", "2i", 0.2416, 0.7282, 0.2578], ["C", "2i", 0.2933, 0.9589, 0.9598], ["C", "2i", 0.3002, 0.8867, 0.4397], ["C", "2i", 0.3255, 0.8332, 0.0442], ["C", "2i", 0.3375, 0.4696, 0.6437], ["C", "2i", 0.361, 0.9508, 0.8357], ["C", "2i", 0.4247, 0.7046, 1.0013], ["C", "2i", 0.4567, 0.8219, 0.7939], ["C", "2i", 0.4891, 0.6992, 0.8773], ["H", "2i", 0.0202, 0.6237, 0.0843], ["H", "2i", 0.091, 0.72, 0.8725], ["H", "2i", 0.0825, 0.9432, 0.7063], ["H", "2i", 0.1251, 0.2336, 0.374], ["H", "2i", 0.1071, 0.3612, 0.1673], ["H", "2i", 0.1893, 0.4385, 0.956], ["H", "2i", 0.2146, 0.9541, 0.1901], ["H", "2i", 0.2367, 0.4492, 0.4627], ["H", "2i", 0.2702, 0.5807, 0.6625], ["H", "2i", 0.311, 0.2692, 0.531], ["H", "2i", 0.3394, 0.4006, 0.7309], ["H", "2i", 0.3364, 0.0475, 0.7716], ["H", "2i", 0.4238, 0.9236, 0.3902], ["H", "2i", 0.4532, 0.6112, 0.0668], ["H", "2i", 0.4736, 0.4925, 0.6094], ["H", "2i", 0.4322, 0.4, 0.1548], ["H", "2i", 0.5053, 0.8177, 0.6969], ["O", "2i", 0.0705, 0.3522, 0.6068], ["O", "2i", 0.1777, 0.2096, 0.9064], ["O", "2i", 0.2606, 0.5884, 0.2387], ["N", "2i", 0.1301, 0.1296, 0.108], ["N", "2i", 0.2651, 0.8455, 0.169], ["N", "2i", 0.2644, 0.9422, 0.5531]], "relaxed_in": "r²SCAN+rVV10", "starting_structure": "a measured one from the Crystallography Open Database"}, "values": {"electron_mass_mₑ": 4.0, "electron_masses_by_direction_mₑ": {"at 6° from c": 2.1, "at 23° from the normal to the bc plane": 6.2, "at 19° from [1−10]": 8.1}, "electron_density_of_states_mass_mₑ": 4.2, "effective_density_of_conduction_states_at_300_K_per_cm3": 2.2e+20, "conduction_bottom_at": "Γ", "distance_to_the_next_conduction_band_eV": 0.1, "hole_mass_mₑ": 7.1, "hole_masses_by_direction_mₑ": {"along a": 3.5, "along b": 10, "normal to the ab plane": 25}, "hole_density_of_states_mass_mₑ": 5.4, "effective_density_of_valence_states_at_300_K_per_cm3": 3.1e+20, "valence_top_at": "zone-boundary point k = (0.5, 0, 0)", "distance_to_the_next_valence_band_eV": 0.37}, "ground_state": {"method": "r²SCAN+rVV10", "program": "dft", "energy_above_hull_meV_per_atom": 210, "magnetic_order": "none"}, "notes_on_the_results": {"on_the_method": {"known_error": "We have no test on crystals of molecules or on bands as narrow as its electrons' and holes', whose masses depend strongly on the functional, and whose real carriers often hop as small polarons."}}, "run_times": {"this_property": ["r²SCAN+rVV10 single point with band energies, 5 runs (80 atoms, 18 k-points): from 15 s (bands at 28 k-points) to 68 s (bands at 320 k-points) on 16 vCPUs (AMD EPYC), summing to 3.6 min.", "BoltzTraP2, band interpolation and Boltzmann transport (80 atoms, 4 bands, 322 irreducible k-points): 4 s on 4 vCPUs (AMD EPYC).", "Together these used 59 vCPU-minutes."]}}